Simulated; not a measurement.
{"formula": "BiGaAlSe4", "space_group": "P4/nnc", "property": "lattice thermal conductivity", "of": {"temperature_K": 600}, "method": {"name": "the phonons' Boltzmann equation with three-phonon, four-phonon and isotope scattering, and wave-like tunnelling between branches, on forces from r²SCAN+rVV10", "program": "The DFT code, phono3py 4.13 and FourPhonon 1.3, with our own scripts for the force constants", "known_error": "In our test of r²SCAN near 300 K on 44 crystals that are bonded in three dimensions, it lay typically 13% above single crystals' measured values and 50% above polycrystals', and one in ten was off by a factor of 2."}, "notes": ["Ga and Al are ordered here on sites with like surroundings, over which a real sample may mix them at random. The conductivity is the ordered model's. Scattering by disorder is left out, so the disordered alloy's may be several times lower, above all where it mixes unlike masses.", "The conductivity is a mean over directions, for the perfect lattice as it is at 0 K, whether or not that survives to this temperature.", "The force constants were fitted to the forces in 50 randomly displaced supercells, with Born charges found by perturbation theory with r²SCAN.", "The strongest bonds set the cubic forces' share, which says little of a loosely held atom.", "The carriers' medians are weighted by the heat that each mode carries, and that of the free path needn't be the product of the other two. These medians follow whichever modes still carry the heat, so more scattering can raise them.", "Branches are counted from the lowest at each wavevector.", "The phonons' mesh has 245 wavevectors, and a listed mode's share of the heat is that of all its equivalent wavevectors together. The modes nearest Γ also stand for the longer waves that the mesh misses, so their shares, and those of the lowest frequencies, depend on the mesh.", "Tunnelling between branches is in the conductivity, and is left out of the shares of the heat and of the medians.", "Wavevectors q are in the reciprocal axes of the conventional cell.", "The vibrations are calculated without spin–orbit coupling, which can shift them with such heavy atoms.", "The remaining notes are on the crystal's structure and ground state.", "Without spin–orbit coupling, the gap in r²SCAN+rVV10 of a compound of Pb, Bi or Po can be far wider than the real one, as it is in PbTe and Bi₂Te₃.", "With spin–orbit coupling a gap in r²SCAN+rVV10 is usually too narrow, so it needn't be nearer the real one than the gap without."], "caution": "Some of these results are doubtful; see the notes after them.", "structure": {"origin_choice": 2, "cell": {"a": 7.779, "c": 12.482}, "sites": [["Bi", "4e", 0.25, 0.25, 0.1234], ["Ga", "4c", 0.25, 0.75, 0.75], ["Al", "4d", 0.25, 0.75, 0], ["Se", "16k", 0.0768, 0.5889, 0.1245]], "relaxed_in": "r²SCAN+rVV10", "starting_structure": "a calculated one from the Open Quantum Materials Database"}, "values": {"conductivity_W_per_m_K": 1.6, "conductivity_by_axis_W_per_m_K": {"a": 1.2, "b": 1.2, "c": 2.3}, "isotopically_pure_conductivity_W_per_m_K": 1.6, "conductivity_in_100_nm_grains_W_per_m_K": 1.1, "conductivity_by_axis_within_one_100_nm_grain_W_per_m_K": {"a": 0.81, "b": 0.81, "c": 1.6}, "frequency_below_which_heat_is_carried_in_100_nm_grains_cm-1": {"50%": 36, "90%": 154}, "percent_of_heat_by_the_lowest_three_branches_in_100_nm_grains": 50, "lattice_thermal_diffusivity_mm2_per_s": 1.0, "isochoric_heat_capacity_MJ_per_m3_K": 1.51, "heat_carriers": {"median_free_path_nm": 37, "median_speed_km_per_s": 1.7, "median_lifetime_ps": 21, "percent_of_heat_capacity_that_carries_half_the_heat": 0.67}, "frequency_below_which_heat_is_carried_cm-1": {"50%": 25, "90%": 133}, "percent_of_heat_by_frequency_cm-1": {"0 to 20": 26, "20 to 40": 43, "40 to 60": 5, "60 to 80": 10, "80 to 100": 3, "100 to 120": 1, "120 to 140": 2, "140 to 160": 4, "160 to 180": 2, "over 180": 3}, "percent_of_heat_by_branch": {"1": 17, "2": 23, "3": 23, "4": 4, "5": 3, "6": 1, "7 to 84": 28}, "modes_that_carry_the_most_heat": [{"branch": 3, "at": "q = (0, 0, 1/5)", "equivalent_wavevectors": 2, "frequency_cm-1": 21, "speed_km_per_s": 3.5, "lifetime_ps": 88, "percent_of_heat": 5.6}, {"branch": 3, "at": "q = (1/7, 0, 1/5)", "equivalent_wavevectors": 8, "frequency_cm-1": 25, "speed_km_per_s": 2.8, "lifetime_ps": 36, "percent_of_heat": 5.4}, {"branch": 3, "at": "q = (1/7, 0, 0)", "equivalent_wavevectors": 4, "frequency_cm-1": 18, "speed_km_per_s": 2.8, "lifetime_ps": 50, "percent_of_heat": 4.9}, {"branch": 2, "at": "q = (1/7, 0, 1/5)", "equivalent_wavevectors": 8, "frequency_cm-1": 17, "speed_km_per_s": 2.0, "lifetime_ps": 59, "percent_of_heat": 4.6}, {"branch": 2, "at": "q = (1/7, 0, 0)", "equivalent_wavevectors": 4, "frequency_cm-1": 11, "speed_km_per_s": 1.8, "lifetime_ps": 74, "percent_of_heat": 3.1}, {"branch": 2, "at": "q = (1/7, 1/7, 1/5)", "equivalent_wavevectors": 8, "frequency_cm-1": 20, "speed_km_per_s": 1.8, "lifetime_ps": 46, "percent_of_heat": 2.7}, {"branch": 3, "at": "q = (1/7, 1/7, 1/5)", "equivalent_wavevectors": 8, "frequency_cm-1": 28, "speed_km_per_s": 2.4, "lifetime_ps": 21, "percent_of_heat": 2.2}, {"branch": 1, "at": "q = (1/7, 0, 1/5)", "equivalent_wavevectors": 8, "frequency_cm-1": 13, "speed_km_per_s": 1.6, "lifetime_ps": 46, "percent_of_heat": 2.2}], "heat_capacity_weighted_anharmonic_linewidth_percent_of_frequency": 2.7, "cubic_forces_at_classical_thermal_displacements_percent_of_harmonic": 24, "four_phonon_percent_of_heat_carrying_phonons_scattering": 12, "tunnelling_percent_of_conductivity": 9}, "ground_state": {"method": "r²SCAN+rVV10", "program": "dft", "energy_above_hull_meV_per_atom": 2, "magnetic_order": "none"}, "notes_on_the_results": {"notes": ["The conductivity would be 13% higher without four-phonon scattering, and unchanged in the relaxation-time approximation.", "Our own correction for the longest sound waves, which phono3py's mesh samples poorly, gives 14% of the conductivity.", "The grains' walls are taken to scatter every phonon. The conductivity in grains includes 0.14 W/(m K) of tunnelling, which was calculated again with the walls' scattering added to the modes' widths. The values by axis within one grain include tunnelling.", "Tunnelling isn't calculated again for the mean values without four-phonon scattering and with one isotope of each element, but is held at 0.14 W/(m K).", "By the fitted force constants, the lowest optical mode at Γ is 32 cm⁻¹, moving the atoms mostly perpendicular to c, with 54% of its kinetic energy on Bi and 36% on Se; and the lowest mode of the waves that double the cell, at Z, is 22 cm⁻¹, moving the atoms mostly perpendicular to c, with 44% of its kinetic energy on Se, 42% on Bi and 10% on Ga. Under 40 cm⁻¹ the fit can be off by tens of cm⁻¹, and can hide a weak instability. A mode can be low because its atoms are heavy, so these shares needn't show which atom is held most loosely.", "A separate calculation of its harmonic spectrum, by frozen waves, found no imaginary mode at its own wavevectors.", "The remaining notes are on the crystal's structure and ground state.", "The ground state's band edges weren't searched for again with spin–orbit coupling, so its gap with that may be too wide."]}, "run_times": {"this_property": ["Drawing of randomly displaced supercells: 2 s on 4 vCPUs (AMD EPYC).", "r²SCAN+rVV10 single point, 54 runs: from 16 s (84 atoms, 4 k-points) to 97 s (140 atoms, 2×2×2 k-mesh) on 16 vCPUs, summing to 37 min.", "r²SCAN DFPT permittivity and Born charges with their ground state (28 atoms, 36 k-points, further k-points of its own for the field's response): 71 s on 16 vCPUs (Intel Xeon).", "phono3py and FourPhonon, phonon Boltzmann transport with three-phonon scattering and randomly sampled four-phonon processes, after a fit of force constants to given forces (28 atoms, 245 three-phonon q-points): 5.7 min on 16 vCPUs (AMD EPYC).", "Together these used 12 vCPU-hours."]}}